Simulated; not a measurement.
{"formula": "TiOF", "space_group": "P2/m", "property": "band gap and magnetic moments under pressure", "method": {"name": "r²SCAN+U (U = 1.4 eV on Ti), from cells of slightly less and more volume with the shape and atoms relaxed, at 0 K", "program": "dft", "known_error": "In our tests of r²SCAN on nine mostly stiff crystals without moments, the gap's dE/d ln V was on average 1.0 eV from the measured one and its dE/dP 7 meV per GPa, though a soft crystal's error per GPa can be many times that, and those tests say nothing of a magnet's slopes."}, "notes": ["The remaining notes are on the crystal's structure and ground state.", "r²SCAN+U can choose the wrong magnetic order, or give one to a crystal that really has none.", "A U can give moments to a compound with one d electron that really has none, as it does the metal SrVO₃, and VO₂, whose ions really pair.", "With a U, an order of the d orbitals can distort a crystal far more than it really does."], "values": {"gap_slope_with_pressure_meV_per_GPa": -21.0, "gap_slope_with_log_volume_eV": 3.67, "least_direct_gap_slope_with_log_volume_eV": 1.16, "log_moment_slope_with_log_volume": 1.02, "hydrostatic_bulk_modulus_GPa": 175}, "structure": {"cell": {"a": 2.859, "b": 2.957, "c": 3.948, "beta": 91.86}, "sites": [["Ti", "1a", 0, 0, 0], ["O", "1e", 0.5, 0.5, 0], ["F", "1c", 0, 0, 0.5]], "relaxed_in": "r²SCAN+U (U = 1.4 eV on Ti)", "starting_structure": "a calculated one from the Materials Project"}, "ground_state": {"method": "r²SCAN+U", "program": "dft", "energy_above_hull_meV_per_atom": 65, "band_gap_eV": 0.4, "magnetic_order": "antiferromagnetic"}, "notes_on_the_results": {"notes": ["With 2% less and more volume (steps of 0.02 in ln V), and the shape and atoms relaxed, in the same magnetic order, the pressure changes by +3.64 and −3.34 GPa, which is a bulk modulus of 175 GPa. Each 1% of volume changes a by 0.39%, b by 0.31% and c by 0.30%, and the angles too.", "The r²SCAN+U gap changes by −74 meV when squeezed and by +72 meV when stretched, so dE/d ln V is 3.67 eV and dE/dP is −21.0 meV per GPa.", "The least direct gap changes by −23 meV when squeezed and by +23 meV when stretched, so its dE/d ln V is 1.16 eV and its dE/dP is −6.6 meV per GPa.", "The integral of the spin density's size, which is 0.28 μB per atom, changes by −2.12% when squeezed and by +1.97% when stretched, so d ln m/d ln V is 1.02.", "The remaining notes are on the crystal's structure and ground state.", "The crystal's relaxation began in space group P4/mmm with 3 atoms in the primitive cell, and didn't keep that symmetry.", "The crystal lies 65 meV per atom above another structure of this formula, one from our own calculations in space group Pmn2_1."]}, "run_times": {"this_property": ["r²SCAN+U relaxation in a fixed cell, 7 runs (6 atoms, 560 k-points, spin-polarised, 1 step): 8 to 12 s each on 16 vCPUs (AMD EPYC), summing to 69 s.", "r²SCAN+U single point with band energies, 3 runs (6 atoms, 560 k-points, spin-polarised): from 7 s to 9 s (both of those: bands at 117 k-points) on 16 vCPUs (AMD EPYC), summing to 25 s.", "Together these used 25 vCPU-minutes."]}}